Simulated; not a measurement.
{"formula": "Rb2TaSeCl5", "space_group": "I4mm", "property": "band gap", "method": {"name": "HSE06, without phonons or spin–orbit coupling, but for the values that name the coupling", "program": "dft", "known_error": "We have no test on such crystals, and in our tests on other compounds of early transition metals HSE06 was usually wider than the measured gap, mostly an edge of absorption, by 0.4 to 1.0 eV."}, "notes": ["The change that spin–orbit coupling makes to the gap is from HSE06 made self-consistent with it.", "Coordinates of k are in the reciprocal axes of the conventional cell."], "structure": {"cell": {"a": 7.017, "c": 10.267}, "sites": [["Rb", "4b", 0, 0.5, 0], ["Ta", "2a", 0, 0, 0.2285], ["Se", "2a", 0, 0, 0.001], ["Cl", "2a", 0, 0, 0.4804], ["Cl", "8c", 0.2404, 0.2404, 0.2529]], "relaxed_in": "r²SCAN+rVV10", "starting_structure": "a calculated one from the Alexandria database"}, "values": {"band_gap_eV": 2.83, "gap_type": "direct", "valence_top_at": "Γ", "conduction_bottom_at": "Γ", "least_direct_gap_eV": 2.83, "band_gap_with_spin_orbit_eV": 2.72, "least_direct_gap_with_spin_orbit_eV": 2.72}, "ground_state": {"method": "r²SCAN+rVV10", "program": "dft", "energy_above_hull_meV_per_atom": 0, "band_gap_eV": 2.1, "band_gap_with_spin_orbit_eV": 2.0, "magnetic_order": "none"}, "notes_on_the_results": {"notes": ["The conduction bands are as low at the zone-boundary point k = (0, 0, 1), to within 0.01 eV."]}, "run_times": {"this_property": ["HSE06 single point with band energies (9 atoms, 75 k-points, bands at 5 k-points): 41 s on 16 vCPUs (Intel Xeon).", "HSE06 single point (9 atoms, 16 k-points): 12 s on 16 vCPUs (Intel Xeon).", "HSE06+SOC single point (9 atoms, 16 k-points): 37 s on 16 vCPUs (Intel Xeon).", "Together these used 24 vCPU-minutes."]}}